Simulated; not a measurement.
{"material": "amorphous SiO₂/largely crystalline HfO₂ with an oxide layer of Sc, at 10.9×10¹⁴ cations/cm²", "family": "thinner and thicker dipole layers between amorphous silica and largely crystalline hafnia", "design": {"dopant": "Sc", "codopant": null, "share": 50, "cations": 12}, "added_cations_1e14_per_cm2": {"Sc": 10.88}, "method": "Learned potentials made this structure. NEP89 quenched the two films, and PET-MAD relaxed them, and then, with every mass set to 25 u, melted the middle of the stack at 5000 K, held it at 3200 K for 4.5 ps, cooled it to 1400 K in 9 ps and then to 100 K, and relaxed it. r²SCAN at 500 eV (PAW, Γ point, dipole correction) then relaxed it for up to 12 steps, towards 0.12 eV/Å. Atoms tagged 0 stayed where the potentials put them, and those tagged 2 moved as one body. The undoped stacks' and crystalline oxides' values were calculated beforehand in the DFT code, with the same PAW files. A threshold shift is the vacuum step of a blank, which is the same stack with a layer of HfO₂, less this stack's. The blank's layer has as many cations as this one. What HSE06 adds to the blank is taken from a blank with eight. No cell was tested for whether bonds still join the silica to the hafnia.", "check_against_measurements": "At this dose the method failed its check. With La, Al and Y, mean shifts from the blank were 0.37 V off, where predicting no shift gives 0.29, though the three came out in the measured order. From the stack with no layer, which wasn't the check's zero, they were 0.20 V off. The measured values were interpolated or scaled from other doses, and the other elements and quantities are unchecked at this one. Measured with Sc alone, in other stacks: −0.05 V for a whole film of its oxide, with fixed charge taken out (Adachi et al., ECS Transactions 11(4), 157, 2007).", "limits": "There is no silicon channel, gate metal or fixed charge, and the layer was put at the interface by hand. The potentials have no explicit long-range electrostatics. PET-MAD's energies favour large dipoles more than r²SCAN's do, so it probably exaggerates differences between layers. The slab's free faces can set its gap. The melt's height is fixed by an assumed volume for each oxide, which the added thickness mostly repeats.", "note": "This is one small glass. Its step scatters from glass to glass by 0.6 to 1.2 V, depending on the layer, so only the mean of many is a prediction. A state's shares are as the DFT code divides it among the atoms, and another division would give other shares.", "zero_of_the_shifts": "The blank only adds HfO₂ to HfO₂, which should shift nothing, yet its vacuum step lies 0.41 ± 0.05 V from that of the stack with no layer, for an unknown cause. So the zero of these shifts is unsure by about that much, and those from the blank were mostly more negative than the measured ones. This layer's mean shift is negative from the blank and positive from the stack with no layer, so the calculation doesn't show which way it moves a threshold.", "threshold_shift_of_all_cells_V": {"mean": -0.152, "standard_error": 0.078, "cells": 127, "mean_from_the_stack_with_no_layer": 0.263}, "r2SCAN": {"vacuum_step_hafnia_less_silica_eV": -1.419, "slab_gap_eV": 4.131, "highest_filled_state_shares": {"O": 0.95, "Si": 0.01, "Hf": 0.03, "Sc": 0.01}, "lowest_empty_state_shares": {"O": 0.17, "Si": 0.02, "Hf": 0.0, "Sc": 0.81}, "threshold_shift_V": -0.373, "largest_force_left_eV_per_angstrom": 0.119, "dopants": {"Sc": {"effective_coordination_number": 4.7, "oxygen_bond_angstrom": 2.066, "share_of_its_oxygens_on_Si": 0.48, "share_of_its_oxygens_on_Hf": 0.6}}, "Si_O_Si_bridges": 37, "oxygens_on_one_Si": 22, "O_O_bonds": 0}, "structure_from_the_learned_potentials": {"cell_angstrom": [10.5, 10.5, 30.0], "elements": "O O O O O O Si Si Si O O O Si O Si Si Si Si O O O O O Si O O O Si O O Si O O O Si O O O Si O O Si O O O O O Si Si O Si O O O O O Si O O Si O Si O Si Si Si O O Si O O O O Hf Hf O Hf Hf O O Hf O O O Hf O O O O O O O Hf O Hf O O O O O Hf Hf O O O Hf Hf Hf O Hf O Hf O O O Hf O Hf O O O O O Hf O O O O O Hf O O Hf O Hf O O O Hf O O Hf Hf O O O O Sc O Sc Sc O O O O O O Sc O O Sc O Sc Sc Sc O O O Sc O Sc Sc Sc O", "tags": "110011000000110100011000011101011011011011000001000010111000010101010111122221121222212121222121212221222112111121121212212111122212111111112212111111111111111111111111111111", "positions_angstrom": [[5.737, 7.613, 13.081], [3.685, 7.803, 10.741], [2.245, 6.961, 6.072], [9.739, 0.756, 5.286], [1.759, 0.826, 11.213], [5.584, 0.019, 13.514], [4.377, 3.445, 6.854], [8.325, 4.834, 6.634], [2.793, 5.748, 7.001], [3.972, 4.904, 6.221], [1.731, 2.239, 8.924], [9.006, 8.667, 5.613], [1.937, 5.608, 19.857], [3.059, 9.299, 12.913], [6.05, 4.673, 8.862], [6.261, 5.45, 16.369], [5.438, 9.182, 6.69], [8.047, 7.608, 6.411], [8.058, 1.578, 7.056], [3.737, 0.588, 9.556], [3.069, 7.059, 13.811], [2.16, 9.079, 7.823], [0.265, 2.458, 6.862], [9.608, 6.411, 8.645], [4.755, 3.789, 8.414], [6.941, 3.99, 10.034], [3.943, 9.211, 15.471], [0.44, 10.372, 11.217], [3.973, 8.956, 6.015], [8.627, 7.071, 12.587], [6.451, 1.424, 6.934], [9.698, 1.121, 13.92], [9.804, 6.674, 17.636], [10.213, 9.863, 7.493], [9.447, 5.992, 11.824], [8.68, 4.551, 11.93], [1.187, 9.284, 5.415], [5.411, 5.981, 9.631], [2.33, 4.075, 11.464], [9.506, 5.06, 7.747], [9.59, 6.209, 10.231], [1.012, 4.879, 13.762], [5.422, 9.258, 8.333], [1.712, 4.614, 7.472], [3.032, 2.526, 6.74], [6.487, 8.022, 6.284], [5.645, 2.652, 6.222], [3.865, 6.45, 9.836], [9.346, 2.083, 6.196], [3.34, 6.514, 8.313], [2.411, 8.58, 6.287], [6.914, 4.845, 7.481], [7.574, 2.478, 12.149], [8.411, 7.38, 8.019], [0.587, 9.407, 9.936], [9.678, 0.833, 11.272], [2.653, 1.631, 10.125], [0.404, 7.352, 8.416], [8.251, 6.157, 5.697], [1.647, 2.975, 7.495], [6.047, 0.08, 6.13], [2.916, 8.624, 14.415], [5.942, 1.275, 8.467], [7.106, 3.961, 11.67], [10.173, 9.781, 5.872], [5.27, 0.069, 9.314], [8.738, 3.546, 5.712], [2.464, 4.426, 13.095], [0.667, 8.96, 8.437], [0.801, 3.643, 11.231], [0.521, 9.186, 12.354], [5.908, 10.194, 10.722], [2.101, 4.339, 20.92], [2.045, 4.42, 23.182], [9.042, 4.413, 23.188], [0.294, 0.278, 22.89], [0.299, 7.003, 24.283], [7.186, 2.371, 16.983], [2.005, 9.268, 21.037], [7.296, 5.529, 22.903], [7.261, 8.273, 20.474], [7.296, 0.28, 22.897], [5.548, 5.859, 24.714], [0.278, 3.0, 22.699], [3.795, 1.75, 24.283], [9.057, 4.148, 21.017], [2.043, 0.61, 24.7], [1.36, 2.566, 16.128], [5.542, 3.048, 24.668], [1.357, 8.738, 14.924], [2.054, 8.303, 24.646], [3.812, 8.252, 22.695], [0.29, 1.751, 24.282], [0.18, 4.012, 18.936], [3.803, 7.005, 24.282], [2.057, 1.701, 20.983], [9.049, 8.3, 24.66], [5.66, 9.496, 21.088], [2.049, 5.863, 24.706], [2.037, 3.05, 24.649], [5.549, 9.665, 23.178], [9.033, 5.293, 19.002], [9.045, 0.605, 24.708], [3.798, 0.28, 22.888], [5.553, 8.301, 24.658], [7.259, 2.836, 20.5], [3.942, 8.479, 20.569], [5.548, 4.414, 23.191], [6.761, 5.859, 14.855], [1.753, 3.161, 17.906], [0.626, 1.612, 18.828], [10.003, 2.26, 15.552], [5.54, 0.605, 24.706], [8.954, 9.353, 21.026], [7.364, 1.414, 18.86], [7.293, 1.751, 24.29], [5.406, 7.662, 19.358], [9.044, 9.664, 23.181], [7.104, 1.324, 15.198], [9.052, 5.858, 24.712], [3.803, 3.001, 22.702], [9.134, 1.591, 20.571], [3.8, 5.527, 22.898], [0.68, 7.213, 16.268], [10.497, 3.623, 13.874], [5.516, 4.049, 21.024], [3.756, 9.913, 19.169], [9.036, 3.048, 24.666], [7.291, 2.998, 22.705], [2.047, 9.669, 23.175], [5.464, 1.584, 20.474], [0.295, 5.526, 22.897], [3.9, 2.776, 20.635], [2.258, 7.596, 17.34], [0.221, 2.776, 20.626], [0.519, 6.341, 20.018], [3.307, 2.32, 18.742], [7.69, 9.305, 18.707], [5.668, 10.238, 15.521], [7.605, 3.881, 18.855], [0.293, 8.25, 22.697], [7.301, 7.005, 24.29], [9.247, 0.361, 18.889], [7.302, 8.249, 22.7], [1.072, 5.609, 15.189], [4.748, 6.094, 16.334], [2.51, 5.054, 18.392], [1.979, 0.244, 19.558], [0.468, 5.999, 12.574], [10.011, 9.572, 14.08], [2.088, 7.67, 12.051], [5.899, 4.67, 12.441], [0.275, 9.533, 19.031], [5.988, 3.87, 16.57], [7.269, 6.139, 17.456], [3.311, 2.889, 10.946], [9.247, 0.904, 16.956], [7.529, 7.703, 14.062], [3.088, 6.726, 20.092], [8.394, 6.754, 20.154], [7.44, 0.818, 13.271], [9.397, 8.127, 15.503], [8.135, 7.923, 17.161], [3.857, 6.751, 17.954], [0.158, 8.253, 20.587], [8.161, 9.507, 13.459], [8.737, 3.484, 16.317], [5.514, 0.84, 17.174], [9.805, 2.634, 12.147], [6.78, 8.672, 15.88], [5.678, 0.18, 19.031], [4.968, 9.188, 12.115], [5.019, 5.932, 13.745], [2.835, 5.494, 10.753]]}, "structure_after_r2SCAN": {"cell_angstrom": [10.5, 10.5, 30.0], "elements": "O O O O O O Si Si Si O O O Si O Si Si Si Si O O O O O Si O O O Si O O Si O O O Si O O O Si O O Si O O O O O Si Si O Si O O O O O Si O O Si O Si O Si Si Si O O Si O O O O Hf Hf O Hf Hf O O Hf O O O Hf O O O O O O O Hf O Hf O O O O O Hf Hf O O O Hf Hf Hf O Hf O Hf O O O Hf O Hf O O O O O Hf O O O O O Hf O O Hf O Hf O O O Hf O O Hf Hf O O O O Sc O Sc Sc O O O O O O Sc O O Sc O Sc Sc Sc O O O Sc O Sc Sc Sc O", "tags": "110011000000110100011000011101011011011011000001000010111000010101010111122221121222212121222121212221222112111121121212212111122212111111112212111111111111111111111111111111", "positions_angstrom": [[5.718, 7.609, 13.069], [3.677, 7.795, 10.731], [2.245, 6.961, 6.072], [9.739, 0.756, 5.286], [1.751, 0.826, 11.207], [5.568, 0.014, 13.47], [4.377, 3.445, 6.854], [8.325, 4.834, 6.634], [2.793, 5.748, 7.001], [3.972, 4.904, 6.221], [1.731, 2.239, 8.924], [9.006, 8.667, 5.613], [1.92, 5.591, 19.783], [3.057, 9.292, 12.901], [6.05, 4.673, 8.862], [6.256, 5.428, 16.311], [5.438, 9.182, 6.69], [8.047, 7.608, 6.411], [8.058, 1.578, 7.056], [3.738, 0.572, 9.566], [3.059, 7.052, 13.787], [2.16, 9.079, 7.823], [0.265, 2.458, 6.862], [9.608, 6.411, 8.645], [4.755, 3.789, 8.414], [6.955, 3.99, 10.018], [3.934, 9.219, 15.449], [0.428, 10.379, 11.202], [3.973, 8.956, 6.015], [8.657, 7.107, 12.571], [6.451, 1.424, 6.934], [9.683, 1.119, 13.863], [9.788, 6.667, 17.597], [10.213, 9.863, 7.493], [9.447, 6.001, 11.816], [8.671, 4.569, 11.933], [1.187, 9.284, 5.415], [5.419, 5.985, 9.627], [2.335, 4.066, 11.446], [9.506, 5.06, 7.747], [9.59, 6.211, 10.227], [1.01, 4.876, 13.729], [5.422, 9.258, 8.333], [1.712, 4.614, 7.472], [3.032, 2.526, 6.74], [6.487, 8.022, 6.284], [5.645, 2.652, 6.222], [3.871, 6.442, 9.831], [9.346, 2.083, 6.196], [3.34, 6.514, 8.313], [2.411, 8.58, 6.287], [6.914, 4.845, 7.481], [7.575, 2.487, 12.112], [8.411, 7.38, 8.019], [0.6, 9.404, 9.934], [9.66, 0.832, 11.233], [2.655, 1.623, 10.123], [0.404, 7.352, 8.416], [8.251, 6.157, 5.697], [1.647, 2.975, 7.495], [6.047, 0.08, 6.13], [2.914, 8.611, 14.4], [5.942, 1.275, 8.467], [7.107, 3.971, 11.654], [10.173, 9.781, 5.872], [5.277, 0.068, 9.31], [8.738, 3.546, 5.712], [2.461, 4.415, 13.076], [0.667, 8.96, 8.437], [0.807, 3.649, 11.202], [0.509, 9.202, 12.342], [5.932, 10.2, 10.712], [2.073, 4.339, 20.862], [2.019, 4.415, 23.12], [9.017, 4.409, 23.126], [0.268, 0.274, 22.828], [0.273, 6.999, 24.221], [7.19, 2.355, 16.937], [1.979, 9.26, 20.968], [7.271, 5.524, 22.841], [7.236, 8.255, 20.425], [7.271, 0.275, 22.835], [5.522, 5.855, 24.652], [0.252, 2.996, 22.637], [3.769, 1.746, 24.221], [9.038, 4.152, 20.956], [2.018, 0.606, 24.638], [1.33, 2.536, 16.078], [5.516, 3.043, 24.606], [1.353, 8.724, 14.896], [2.028, 8.299, 24.584], [3.787, 8.248, 22.633], [0.264, 1.747, 24.22], [0.168, 4.014, 18.876], [3.778, 7.001, 24.221], [2.03, 1.685, 20.932], [9.023, 8.296, 24.598], [5.633, 9.487, 21.024], [2.024, 5.859, 24.644], [2.011, 3.045, 24.587], [5.523, 9.66, 23.117], [9.022, 5.286, 18.952], [9.019, 0.601, 24.646], [3.772, 0.275, 22.826], [5.528, 8.297, 24.596], [7.232, 2.839, 20.442], [3.913, 8.463, 20.505], [5.522, 4.41, 23.129], [6.766, 5.845, 14.806], [1.725, 3.132, 17.846], [0.586, 1.614, 18.785], [9.974, 2.268, 15.487], [5.514, 0.6, 24.644], [8.93, 9.35, 20.96], [7.341, 1.407, 18.834], [7.267, 1.747, 24.228], [5.385, 7.654, 19.299], [9.018, 9.66, 23.119], [7.092, 1.325, 15.139], [9.026, 5.853, 24.65], [3.777, 2.996, 22.64], [9.113, 1.591, 20.541], [3.775, 5.523, 22.836], [0.66, 7.207, 16.229], [10.49, 3.625, 13.833], [5.489, 4.052, 20.952], [3.745, 9.902, 19.117], [9.01, 3.044, 24.604], [7.265, 2.994, 22.643], [2.021, 9.665, 23.113], [5.435, 1.579, 20.428], [0.269, 5.521, 22.835], [3.875, 2.765, 20.58], [2.252, 7.567, 17.288], [0.202, 2.774, 20.573], [0.508, 6.333, 19.958], [3.266, 2.287, 18.696], [7.662, 9.3, 18.667], [5.664, 10.24, 15.476], [7.603, 3.862, 18.794], [0.267, 8.246, 22.635], [7.275, 7.001, 24.228], [9.214, 0.366, 18.862], [7.277, 8.245, 22.638], [1.058, 5.597, 15.162], [4.74, 6.074, 16.246], [2.498, 5.022, 18.33], [1.96, 0.232, 19.475], [0.469, 5.993, 12.556], [9.99, 9.569, 14.07], [2.073, 7.709, 12.028], [5.889, 4.673, 12.409], [0.246, 9.53, 18.966], [5.986, 3.851, 16.519], [7.239, 6.125, 17.41], [3.318, 2.868, 10.955], [9.209, 0.937, 16.925], [7.51, 7.696, 14.03], [3.074, 6.706, 20.021], [8.37, 6.748, 20.097], [7.412, 0.81, 13.208], [9.383, 8.123, 15.477], [8.111, 7.913, 17.126], [3.852, 6.709, 17.892], [0.132, 8.246, 20.522], [8.147, 9.507, 13.448], [8.716, 3.498, 16.244], [5.528, 0.828, 17.136], [9.797, 2.636, 12.103], [6.768, 8.675, 15.841], [5.672, 0.159, 18.99], [4.964, 9.188, 12.09], [4.998, 5.924, 13.726], [2.855, 5.468, 10.73]]}, "run_times": ["melt and quench of 2 cells with the learned potential PET-MAD, 64 runs (174 atoms): 2,165 to 7,647 s each on 4 vCPUs (AMD EPYC, Intel Xeon).", "r²SCAN relaxation, 128 runs (174 atoms): 92 to 1,336 s each on 16 vCPUs (AMD EPYC, Intel Xeon).", "HSE06 single point, 4 runs (174 atoms): 486 to 856 s each on 16 vCPUs (AMD EPYC, Intel Xeon)."]}